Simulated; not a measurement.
{"formula": "TlIn2Br2Cl", "space_group": "I4/mmm", "property": "orbital make-up of the electronic states", "method": {"name": "r²SCAN+rVV10, with Löwdin's projections of the states", "program": "our DFT code", "known_error": "In our tests on 61 crystals, our DFT code and VASP agreed within 0.05 eV on a centre and 1 point on a share nine times in ten, but another choice of orbitals often changes a share by 10 to 60% of itself, and typically moves a centre by 0.1 eV, or by 0.3 for an early metal's d and 0.7 for a metal's p."}, "notes": ["Our DFT code projects the states on free atoms' orbitals, made orthogonal by Löwdin's method, and our own script averages over energy, so counts and shares are approximate.", "A shell's centre is the mean energy of the middle 80% of its filled states, over all its element's atoms, and its marks are the means around their 10% and 90% points. Its count includes its share of the bonds, so a formally empty shell has one too.", "Energies are from the valence-band top, and states are counted down to −17 eV. A shell may have gaps between its marks, so its centre is a mean and needn't be a level. Weight in a distant band can pull a mark far out, and the centre too.", "The shares of the highest filled and the lowest empty state are means over any states that are degenerate with them. Those within 0.3 eV can differ, since a flatter band nearby can outweigh that state.", "The rest of the states lies in shells that aren't named, such as most elements' outer s, or in no orbital, as between the atoms.", "These states are calculated without spin–orbit coupling, which would split Br 4p, In 5p and Tl 6p.", "The remaining notes are on the crystal's structure and ground state.", "Without spin–orbit coupling, the gap in r²SCAN+rVV10 of a halide of Tl or Pb is typically about 10% too narrow.", "With spin–orbit coupling a gap in r²SCAN+rVV10 is usually too narrow, so it needn't be nearer the real one than the gap without."], "values": {"filled_shells": {"Tl 6s": {"electrons_per_atom": 1.9, "centre_eV": -4.98, "lower_mark_eV": -6.2, "upper_mark_eV": -2.1}, "Tl 6p": {"electrons_per_atom": 0.8, "centre_eV": null, "lower_mark_eV": null, "upper_mark_eV": -2.5}, "In 5s": {"electrons_per_atom": 1.9, "centre_eV": -3.11, "lower_mark_eV": -5.4, "upper_mark_eV": -0.7}, "In 5p": {"electrons_per_atom": 0.9, "centre_eV": null, "lower_mark_eV": null, "upper_mark_eV": -1.9}, "Br 4p": {"electrons_per_atom": 5.3, "centre_eV": -3.32, "lower_mark_eV": -5.1, "upper_mark_eV": -1.5}, "Cl 3p": {"electrons_per_atom": 5.4, "centre_eV": -3.49, "lower_mark_eV": -5.1, "upper_mark_eV": -2.2}}, "shares_within_0.3_eV_of_the_valence_band_top_percent": {"In 5s": 50, "Br 4p": 38, "Cl 3p": 7, "In 5p": 3, "Tl 6p": 1, "the rest": 1}, "shares_within_0.3_eV_of_the_conduction_band_bottom_percent": {"In 5p": 50, "Tl 6p": 31, "Br 4p": 2, "In 5s": 2, "Cl 3p": 1, "the rest": 14}, "shares_of_the_highest_filled_state_percent": {"In 5s": 51, "Br 4p": 40, "Cl 3p": 7, "Tl 6s": 1, "the rest": 1}, "shares_of_the_lowest_empty_state_percent": {"In 5p": 53, "Tl 6p": 31, "In 5s": 1, "the rest": 15}}, "structure": {"cell": {"a": 4.586, "c": 19.461}, "sites": [["Tl", "2a", 0, 0, 0], ["In", "4e", 0, 0, 0.3377], ["Br", "4e", 0, 0, 0.1701], ["Cl", "2b", 0, 0, 0.5]], "relaxed_in": "r²SCAN+rVV10", "starting_structure": "a calculated one from the Alexandria database"}, "ground_state": {"method": "r²SCAN+rVV10", "program": "our DFT code", "energy_above_hull_meV_per_atom": 75, "magnetic_order": "none"}, "notes_on_the_results": {"notes": ["Part of Tl 6p lies far down, among the s bands, which pull its lower mark down to −15.6 eV, and can pull its centre too, which comes out at −5.46 eV, so neither is given as a value.", "Part of In 5p lies far down, among the s bands, which pull its lower mark down to −15.5 eV, and can pull its centre too, which comes out at −5.18 eV, so neither is given as a value."]}, "run_times": {"this_property": ["Our DFT code, r²SCAN+rVV10 single point with density of states (6 atoms, 6×6×6 k-mesh, 13×13×13 k-mesh for the density of states): 7 s on 16 vCPUs (AMD EPYC)."]}}